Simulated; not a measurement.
{"formula": "C2H18CoN2O12S2", "space_group": "P-1", "property": "relaxed structure and formation energy", "method": {"name": "r²SCAN+U+rVV10 (U = 2.3 eV on Co)", "program": "dft", "known_error": "On molecular and organic crystals with hydrogen in our tests, none with a Hubbard U, it put 14 formation energies 0.1 eV per atom below their measured enthalpies, and made volumes 5% too small, on average. Its competing phases and elements may have used any of our builds. Put on one zero, their energies agreed within 0.13 meV per atom in nine of ten, but about one magnetic run in fifty ended in another state."}, "notes": ["The hull is built from a list of measured and predicted phases of these elements, in the same method. Most of those were relaxed by a learned potential and then loosely by DFT, which in a few left the potential's cell as it was.", "The energies of the metals with a U, and of O₂, F₂ and Cl₂, each have a shift that is fitted to measured formation enthalpies.", "The formation energy leaves out zero-point energy, which matters with so much hydrogen, and in our tests those of compounds rich in N–H bonds lay 0.06 to 0.19 eV per atom below their measured enthalpies.", "An organic compound can lie far above the hull and still keep, since its bonds change only over high barriers.", "The groups are judged by their atoms' distances, and leave out bonds to metals.", "A label such as H1 counts that element's sites, in the structure's order.", "Our list of phases has no other structure of this formula, so none was compared.", "In our tests on oxides, the gap in r²SCAN with a U missed measured ones by 0.5 eV on average, and was about as often too wide as too narrow.", "r²SCAN+U+rVV10 can choose the wrong magnetic order, or give one to a crystal that really has none."], "caution": "Some of these results are doubtful; see the notes after them.", "values": {"formation_energy_eV_per_atom": -0.975, "energy_above_hull_meV_per_atom": 50, "band_gap_eV": 3.87, "gap_is_direct": false, "least_direct_gap_eV": 3.89, "density_g_per_cm3": 2.09, "volume_Å3_per_atom": 8.28, "magnetic_order": "ferromagnetic", "kind_of_order_is_decided_in_this_method": false, "net_moment_μB_per_formula_unit": 3.0, "covalent_groups_of_non_metals_per_formula_unit": {"C2H10N2": 1, "H2O": 4, "SO4": 2}, "dimensions_of_bonding": 0, "is_polar": false, "nearest_neighbours_Å": {"H–O": 0.98, "N–H": 1.03, "H–C": 1.09, "S–O": 1.47, "Co–O": 2.07}, "neighbours": {"N": "3 H (1 at 1.03 and 2 at 1.04 Å) and 1 C at 1.48 Å", "H1, H2 and H7": "1 O at 0.98 Å, facing 1 O at 1.73 Å (O–H···O 162 to 174°)", "H3 and H8": "1 N at 1.03 to 1.04 Å, facing 1 O at 1.80 to 1.95 Å (N–H···O 147 to 167°)", "H4": "1 O at 0.98 Å, facing 1 O at 1.86 Å (O–H···O 157°)", "H5": "1 N at 1.04 Å, facing 1 O at 1.72 Å (N–H···O 174°)", "H6 and H9": "1 C at 1.09 Å", "Co": "6 O (2 at 2.07, 2 at 2.09 and 2 at 2.11 Å) [CoO₆ octahedron, angles 87 to 93°]", "C": "2 H at 1.09 Å (108° apart), 1 N at 1.48 Å and 1 C at 1.51 Å (N–C–C 109°)", "S": "4 O (1 at 1.47, 2 at 1.48 and 1 at 1.50 Å)", "O1, O5 and O6": "1 S at 1.47 to 1.48 Å", "O2 and O4": "2 H at 0.98 Å (104 to 106° apart) and 1 Co at 2.07 to 2.09 Å", "O3": "1 S at 1.50 Å and 1 Co at 2.11 Å (S–O–Co 139°)"}, "lowest_mixture_of_other_formulas": [{"formula": "NH4HCO3", "space_group": "Pccn", "share_of_atoms": 0.42, "formation_energy_eV_per_atom": -0.981, "structure_is_from": "the Materials Project"}, {"formula": "H2O", "space_group": "R-3", "share_of_atoms": 0.234, "formation_energy_eV_per_atom": -1.085, "structure_is_from": "the Materials Project"}, {"formula": "(NH4)2Co(SO4)2·6H2O", "space_group": "P2_1/c", "share_of_atoms": 0.234, "formation_energy_eV_per_atom": -1.11, "structure_is_from": "the Materials Project"}, {"formula": "CoCO3", "space_group": "R-3c", "share_of_atoms": 0.06, "formation_energy_eV_per_atom": -1.506, "structure_is_from": "the Materials Project"}, {"formula": "CoS2", "space_group": "Pa-3", "share_of_atoms": 0.027, "formation_energy_eV_per_atom": -0.317, "structure_is_from": "the Materials Project"}, {"formula": "S", "share_of_atoms": 0.024}], "energy_above_that_mixture_meV_per_atom": 50}, "measured": ["Measured at 293 K: a = 6.816 Å, b = 7.086 Å, c = 7.231 Å, α = 74.93°, β = 72.28° and γ = 79.18° (Leyva-Bailen et al., Acta Crystallographica E, 2007; COD 2215931). The relaxed volume is 4.0% smaller. In the measured cell, the relaxed fractional coordinates put every atom but H within 0.14 Å of its measured place, and every H within 0.28 Å. A measured place of H is often rough, above all where it was found with X-rays, which hardly see H and put it too near the atom that it is bonded to.", "Measured: volume 8.62 Å³/atom (293 K, diffraction)."], "structure": {"cell": {"a": 6.762, "b": 6.949, "c": 7.18, "alpha": 75.03, "beta": 71.01, "gamma": 79.16}, "sites": [["N", "2i", 0.3173, 0.4927, 0.7602], ["H", "2i", 0.0455, 0.7551, 0.3485], ["H", "2i", 0.1641, 0.6253, 0.1867], ["H", "2i", 0.1964, 0.5934, 0.7204], ["H", "2i", 0.2461, 0.9562, 0.6277], ["H", "2i", 0.2543, 0.3755, 0.8752], ["H", "2i", 0.365, 0.3318, 0.5373], ["H", "2i", 0.4032, 0.9461, 0.7466], ["H", "2i", 0.4028, 0.5632, 0.8125], ["H", "2i", 0.4175, 0.6912, 0.3695], ["Co", "1a", 0, 0, 0], ["C", "2i", 0.4569, 0.4136, 0.584], ["S", "2i", 0.2054, 0.2181, 0.2537], ["O", "2i", 0.0036, 0.7419, 0.6026], ["O", "2i", 0.0687, 0.7483, 0.2079], ["O", "2i", 0.1758, 0.1767, 0.0707], ["O", "2i", 0.2583, 0.9231, 0.7648], ["O", "2i", 0.3206, 0.3973, 0.1855], ["O", "2i", 0.3282, 0.0449, 0.3489]], "relaxed_in": "r²SCAN+U+rVV10 (U = 2.3 eV on Co)", "before_relaxation": {"source": "a measured one from the Crystallography Open Database", "space_group": "P-1", "cell": {"a": 6.816, "b": 7.086, "c": 7.231, "alpha": 74.93, "beta": 72.28, "gamma": 79.18}, "sites": [["N", "2i", 0.3281, 0.4932, 0.7582], ["H", "2i", 0.055, 0.759, 0.326], ["H", "2i", 0.15, 0.656, 0.192], ["H", "2i", 0.232, 0.582, 0.733], ["H", "2i", 0.252, 0.963, 0.654], ["H", "2i", 0.273, 0.397, 0.854], ["H", "2i", 0.358, 0.363, 0.534], ["H", "2i", 0.381, 0.939, 0.754], ["H", "2i", 0.405, 0.547, 0.802], ["H", "2i", 0.442, 0.692, 0.375], ["Co", "1a", 0, 0, 0], ["C", "2i", 0.4517, 0.4167, 0.5806], ["S", "2i", 0.198, 0.2233, 0.2498], ["O", "2i", 0.0044, 0.7384, 0.6089], ["O", "2i", 0.0822, 0.7596, 0.2074], ["O", "2i", 0.1638, 0.1846, 0.0695], ["O", "2i", 0.2586, 0.933, 0.7668], ["O", "2i", 0.3095, 0.3998, 0.1819], ["O", "2i", 0.3227, 0.0549, 0.3429]]}}, "notes_on_the_results": {"notes": ["DFT reaches this structure both by itself and after a learned potential has taken the relaxation's first steps. No distortion of lower symmetry was looked for, except any that an order of spins or orbitals brings, so the crystal may be unstable against one.", "Another state ties with parallel spins, which are shown by convention.", "The lowest orders that were compared lie within 1 meV per magnetic atom of each other, so in this method the crystal would order only below about 10 K, if at all, unless other pairs of spins couple more strongly.", "Through its 6 O, Co shares corners with 2 S. Through its 4 O, S shares a corner with 1 Co. That count leaves out N and C.", "The strongest bonds, judged by their lengths, form separate CoH₈S₂O₁₂ and C₂H₁₀N₂ groups, and the shortest contact between those is H–O at 1.72 Å. Between atoms other than H it is O–O at 2.68 Å.", "The formation energy is relative to N₂ molecules, H₂ molecules, Co's fitted energy, graphite, orthorhombic S₈ and O₂'s fitted energy.", "The relaxed crystal is itself among the listed phases, and the Materials Project or the COD lists a sample in its space group.", "The magnetic order is undecided, since the lowest states are too close to rank with confidence.", "Occupations of the d shells' natural orbitals, out of 1 for each spin, with U = 2.3 eV on Co: Co, majority 1.00 × 4, 0.99 and minority 1.00, 0.99, 0.10, 0.09, 0.03.", "The electrons with a U may settle in several states, and this is the lowest that a search found in this cell.", "The band gap is indirect, from the zone-boundary point k = (0, 0.5, 0) to the zone-boundary point k = (0.5, 0.5, 0.5). Both edges of the gap belong to the minority spin. The least direct gap within one spin lies at the zone-boundary point k = (0, 0.5, 0). Here k is in the reciprocal axes of the conventional cell."]}, "run_times": {"relaxation_and_ground_state": ["The learned potential PET-OMat, first guess at the structure, which DFT may not use (37 atoms): 22 s on 4 vCPUs (AMD EPYC).", "r²SCAN+U+rVV10 single point, 19 runs: from 7 s (37 atoms, 24 k-points, spin-polarised, light settings) to 22 s (37 atoms, 36 k-points, spin-polarised) on 16 vCPUs (AMD EPYC), summing to 4.1 min.", "r²SCAN+U+rVV10 search for the lowest filling of the orbitals, 3 runs (37 atoms, spin-polarised, light settings): from 14 s (12 k-points) to 1.8 min (8 k-points) on 16 vCPUs (AMD EPYC), summing to 3.1 min.", "r²SCAN+U+rVV10 relaxation, 5 runs (spin-polarised): from 29 s (37 atoms, 3×3×3 k-mesh, 8 steps) to 2.7 min (37 atoms, 36 k-points, 10 steps) on 16 vCPUs, summing to 6.4 min.", "r²SCAN+U+rVV10 single point with band energies, 2 runs (37 atoms, 150 k-points, spin-polarised): 32 s (bands at 52 k-points) and 48 s (bands at 125 k-points) on 16 vCPUs (AMD EPYC).", "Together these used 4.0 vCPU-hours."]}}